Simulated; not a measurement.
{"material": "amorphous Ga₆₆Mg₁₉Zn₁₀In₅ oxide", "family": "amorphous oxide semiconductors", "design": {"base": "Ga", "second": "In", "second_percent": 5, "third": "Zn", "third_percent": 10, "fourth": "Mg", "fourth_percent": 19}, "nominal_atomic_percent": {"Ga": 28.03, "In": 2.12, "Mg": 8.07, "O": 57.54, "Zn": 4.25}, "method": "One cell of this glass, which learned potentials quenched from the melt and DFT then relaxed. One cell's values scatter about the glass's. Springs kept the hot anions from pairing. So fast a quench leaves more disorder than a real glass has, and the composition may really crystallise or unmix. VASP then calculated the cells in r²SCAN+rVV10 at one k-point, without spin. A cell counts as relaxed if no force is over 0.15 eV/Å. A learned potential proposes how the ions follow a strain or a field, and directions in which it slides are pinned. That can leave one cell's modulus a fifth too high. The moduli are Voigt's averages, an upper bound. Neighbours are counted within 1.32 times the cation's usual distance to its three nearest anions, and their means are over the cations. The mean bond length averages each kind of bond's median. The formation energy is from the elements' crystals and molecules, whose runs had their own cutoff and k-meshes, with no correction. The electrons' responses are plain r²SCAN's. The spectrum is of independent electrons on a finer mesh, with the empty bands raised by HSE06's shift. Tauc's line is fitted where α is 30,000 to 200,000 per cm, and no gap is given where it ends well below the cells' lowest transitions. The index is at 633 nm, from ε∞ in a finite field, with that spectrum's dispersion.", "check_against_measurements": {"summary": "Against measurements on dense films and bulk glasses of oxides and oxynitrides, this method's mean error, and its root-mean-square error in a change, were: density 1% low and 5% (45 cases); Young's modulus 18% low and 21% (29 cases); index 1% high and 3% (34 cases); dielectric constant κ 3% low and 37% (76 cases); Tauc gap 13% low and 23% (31 cases, and 1 with no value). Over amorphous materials of all sorts, they were 1% high and 2% for 50 bond lengths, and 1% high and 13% for 53 coordination numbers. No formation energy or thermal conductivity was compared.", "properties": {"density": {"bar": "met", "least_change_taken_as_resolved": "12%"}, "Young's modulus": {"bar": "missed, with an error in a change of 21% (23% among films), against a bar of 11% and 64% for predicting no change", "least_change_taken_as_resolved": "26%"}, "refractive index": {"bar": "missed, with an error in a change of 4.1% among films, against a bar of 3.5% and 19% for predicting no change", "least_change_taken_as_resolved": "7%"}, "dielectric constant κ": {"bar": "missed, with an error in a change of 37% (45% among films), against a bar of 15% and 90% for predicting no change", "least_change_taken_as_resolved": "57%"}, "mean bond length": {"bar": "missed, with an error in a change of 2.7% among films, against a bar of 2% and 22% for predicting no change", "least_change_taken_as_resolved": "4%"}, "mean coordination number": {"bar": "missed, with an error in a change of 13% (15% among films), against a bar of 10% and 69% for predicting no change", "least_change_taken_as_resolved": "17%"}}}, "atoms_in_the_cell": {"Ga": 28, "In": 2, "Mg": 8, "O": 57, "Zn": 4}, "density_g_per_cm3": 5.106, "youngs_modulus_gpa": 122.712, "mean_coordination": 4.786, "mean_bond_length_angstrom": 1.956, "formation_energy_ev_per_atom": -2.112, "bulk_modulus_gpa": 110.106, "shear_modulus_gpa": 46.685, "failures": [], "structure_from_the_learned_potential": {"cubic_cell_side_angstrom": 10.521, "positions_angstrom": {"Ga": [[7.986, 8.367, 9.793], [1.638, 8.098, 5.571], [3.753, 8.785, 3.413], [1.394, 0.327, 7.089], [7.884, 2.223, 0.398], [0.672, 4.273, 1.848], [8.927, 9.437, 2.281], [3.068, 7.07, 8.421], [3.159, 4.5, 9.962], [5.87, 6.556, 4.372], [4.547, 4.795, 6.985], [9.741, 2.867, 6.634], [6.177, 10.042, 1.364], [7.046, 2.818, 8.101], [3.121, 5.843, 2.328], [1.272, 4.878, 7.18], [0.847, 1.152, 2.542], [7.37, 0.079, 7.361], [0.911, 7.63, 2.198], [8.785, 3.425, 3.262], [4.688, 1.58, 6.47], [0.394, 6.535, 10.225], [2.28, 3.365, 4.703], [9.332, 0.756, 4.913], [8.229, 6.361, 2.73], [6.545, 7.329, 7.311], [4.823, 1.87, 0.167], [10.516, 3.255, 9.818]], "In": [[4.219, 1.338, 3.509], [5.866, 4.37, 2.132]], "Mg": [[6.658, 9.414, 4.479], [5.305, 6.906, 10.381], [4.153, 9.343, 6.091], [4.947, 9.774, 9.032], [7.142, 4.176, 5.649], [10.363, 10.434, 10.151], [2.703, 9.287, 0.476], [2.305, 1.493, 10.016]], "O": [[2.147, 1.719, 3.666], [0.913, 8.271, 0.342], [7.141, 4.858, 3.864], [4.264, 5.579, 8.636], [4.642, 5.635, 3.365], [6.478, 1.024, 0.269], [8.378, 1.72, 7.496], [1.748, 5.794, 9.024], [5.736, 3.353, 6.867], [7.142, 3.545, 9.767], [2.946, 7.798, 2.105], [0.589, 3.876, 5.492], [0.173, 1.309, 6.042], [2.873, 4.606, 6.348], [9.33, 6.949, 9.348], [9.526, 1.804, 10.312], [0.395, 3.483, 8.057], [5.887, 1.062, 7.969], [3.777, 8.162, 9.665], [5.809, 5.945, 6.188], [8.129, 10.099, 5.664], [3.272, 0.438, 7.03], [8.825, 9.577, 0.472], [7.288, 7.541, 3.75], [0.359, 6.352, 6.556], [8.577, 2.518, 4.856], [2.084, 4.507, 3.192], [5.325, 0.389, 5.118], [1.073, 0.612, 8.836], [7.316, 10.15, 2.779], [10.352, 2.717, 2.415], [9.637, 5.105, 3.077], [2.633, 9.447, 4.66], [1.649, 3.398, 0.242], [3.874, 2.875, 9.469], [3.878, 0.317, 10.298], [4.532, 10.097, 2.322], [9.553, 7.71, 2.353], [6.827, 6.803, 9.065], [1.314, 5.96, 1.342], [6.22, 8.768, 0.056], [8.44, 4.267, 7.099], [8.156, 7.281, 6.468], [8.431, 9.497, 8.388], [4.124, 5.394, 0.774], [4.696, 2.622, 1.87], [7.551, 3.016, 1.991], [5.778, 9.004, 7.335], [7.085, 5.946, 1.25], [1.141, 7.196, 4.035], [9.876, 4.776, 0.148], [3.041, 7.726, 6.756], [4.02, 2.738, 5.08], [0.6, 9.218, 6.579], [5.016, 8.219, 4.615], [1.379, 0.35, 1.015], [10.035, 0.038, 3.336]], "Zn": [[0.221, 5.622, 4.641], [9.335, 8.722, 6.778], [9.163, 6.027, 7.514], [7.996, 5.365, 10.11]]}}, "structure_relaxed_by_dft": {"cubic_cell_side_angstrom": 10.491, "positions_angstrom": {"Ga": [[7.953, 8.328, 9.775], [1.628, 8.077, 5.562], [3.732, 8.772, 3.412], [1.398, 0.336, 7.079], [7.873, 2.197, 0.424], [0.647, 4.261, 1.832], [8.886, 9.405, 2.293], [3.063, 7.053, 8.39], [3.149, 4.478, 9.918], [5.852, 6.546, 4.357], [4.533, 4.767, 6.96], [9.714, 2.852, 6.617], [6.157, 10.012, 1.368], [7.046, 2.814, 8.091], [3.095, 5.84, 2.314], [1.256, 4.877, 7.153], [0.851, 1.138, 2.546], [7.347, 0.068, 7.351], [0.911, 7.642, 2.167], [8.755, 3.411, 3.267], [4.69, 1.585, 6.471], [0.399, 6.52, 10.182], [2.274, 3.366, 4.694], [9.299, 0.751, 4.902], [8.196, 6.342, 2.716], [6.521, 7.306, 7.281], [4.833, 1.869, 0.121], [10.489, 3.208, 9.789]], "In": [[4.221, 1.35, 3.497], [5.828, 4.356, 2.111]], "Mg": [[6.631, 9.403, 4.466], [5.289, 6.876, 10.354], [4.14, 9.332, 6.079], [4.943, 9.748, 9.012], [7.124, 4.191, 5.642], [10.356, 10.354, 10.134], [2.714, 9.263, 0.471], [2.305, 1.487, 10.007]], "O": [[2.155, 1.728, 3.657], [0.911, 8.278, 0.294], [7.125, 4.868, 3.853], [4.26, 5.56, 8.611], [4.619, 5.623, 3.352], [6.473, 1.0, 0.25], [8.377, 1.699, 7.498], [1.737, 5.775, 8.979], [5.736, 3.336, 6.848], [7.101, 3.526, 9.775], [2.947, 7.795, 2.077], [0.562, 3.873, 5.472], [0.192, 1.307, 6.006], [2.856, 4.594, 6.318], [9.295, 6.915, 9.321], [9.507, 1.758, 10.304], [0.403, 3.468, 8.033], [5.871, 1.059, 7.984], [3.775, 8.143, 9.636], [5.798, 5.915, 6.165], [8.104, 10.055, 5.653], [3.277, 0.439, 7.036], [8.786, 9.547, 0.479], [7.252, 7.561, 3.699], [0.36, 6.367, 6.516], [8.528, 2.518, 4.872], [2.049, 4.514, 3.191], [5.32, 0.391, 5.112], [1.063, 0.634, 8.826], [7.296, 10.17, 2.79], [10.305, 2.688, 2.411], [9.614, 5.087, 3.053], [2.615, 9.454, 4.661], [1.655, 3.382, 0.25], [3.853, 2.855, 9.392], [3.872, 0.309, 10.27], [4.521, 10.08, 2.326], [9.526, 7.676, 2.326], [6.796, 6.764, 9.034], [1.306, 5.959, 1.323], [6.191, 8.725, 0.067], [8.403, 4.253, 7.114], [8.125, 7.247, 6.411], [8.409, 9.443, 8.364], [4.11, 5.372, 0.767], [4.666, 2.615, 1.836], [7.502, 2.993, 2.012], [5.763, 8.99, 7.317], [7.042, 5.927, 1.234], [1.153, 7.199, 4.001], [9.845, 4.737, 0.156], [3.057, 7.698, 6.719], [4.03, 2.748, 5.066], [0.611, 9.182, 6.612], [4.996, 8.205, 4.621], [1.399, 0.329, 1.024], [10.018, 0.015, 3.341]], "Zn": [[0.243, 5.615, 4.596], [9.313, 8.684, 6.749], [9.135, 6.017, 7.489], [7.97, 5.333, 10.078]]}}, "run_times": ["melt and quench on the learned potential PET-MAD-S 1.6 (with VASP's single points, to correct its pressure), 6 runs (99 to 101 atoms): 1,807 to 3,764 s each on 16 vCPUs (AMD EPYC, Intel Xeon).", "r²SCAN+rVV10 relaxation in VASP, 6 runs (99 to 101 atoms): 641 to 3,302 s each on 16 vCPUs (AMD EPYC, Intel Xeon).", "r²SCAN response to a field in VASP, 4 runs (99 to 101 atoms): 2,350 to 2,851 s each on 16 vCPUs (AMD EPYC).", "r²SCAN+rVV10 force constants in VASP, 4 runs (99 to 101 atoms): 1,306 to 1,602 s each on 16 vCPUs (AMD EPYC).", "r²SCAN+rVV10 elastic constants in VASP, 6 runs (99 to 101 atoms): 1,665 to 3,200 s each on 16 vCPUs (AMD EPYC, Intel Xeon).", "HSE06 levels in VASP, 4 runs (99 to 101 atoms): 309 to 505 s each on 16 vCPUs (AMD EPYC).", "r²SCAN optical spectrum in VASP, 4 runs (99 to 101 atoms): 1,723 to 2,772 s each on 16 vCPUs (AMD EPYC, Intel Xeon)."]}